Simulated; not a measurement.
{"formula": "Ni3Zn2Ga", "space_group": "P-3m1", "property": "Bader charges", "method": {"name": "r²SCAN, with Bader's analysis of the density", "program": "our DFT code", "known_error": "In our tests on over 100 crystals, our DFT code's and VASP's mean charges of an element differed by 0.01 e in the median, and by about 0.3 e at most, in perchlorates, where our DFT code's match a calculation with all the electrons."}, "notes": ["A Bader charge is not an oxidation state: in a salt it's usually smaller, and in an alloy it also counts how the atoms share the space.", "Our own script averages the atoms' charges, and gives any maximum of the density on a bond between two like atoms of a non-metal or metalloid to those atoms.", "Electrons between the atoms, as in an electride, count as an atom's unless the density has a maximum there."], "structure": {"cell": {"a": 4.041, "c": 4.955}, "sites": [["Ni", "1a", 0, 0, 0], ["Ni", "2d", "1/3", "2/3", 0.3411], ["Zn", "2d", "1/3", "2/3", 0.842], ["Ga", "1b", 0, 0, 0.5]], "relaxed_in": "r²SCAN", "starting_structure": "a calculated one from the Alexandria database"}, "values": {"mean_charges_e": {"Ni": -0.27, "Zn": 0.26, "Ga": 0.3}, "mean_basin_volumes_Å3": {"Ni": 12.0, "Zn": 11.0, "Ga": 11.9}}, "ground_state": {"method": "r²SCAN", "program": "our DFT code", "energy_above_hull_meV_per_atom": 5, "magnetic_order": "none"}, "run_times": {"this_property": ["Our DFT code, r²SCAN single point with Bader charges (6 atoms, 1,152 k-points): 14 s on 4 vCPUs (AMD EPYC)."]}}